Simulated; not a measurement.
{"formula": "Cu3ZnMn4O12", "space_group": "Im-3", "property": "relaxed structure and formation energy", "method": {"name": "r²SCAN+U (U = 3 eV on Cu and 1.7 eV on Mn)", "program": "dft", "known_error": "On oxides, oxysalts and halides of mono- and divalent Cu in our tests, each left out of the fit of its elements' energies, it missed measured formation enthalpies by 0.02 eV per atom on average. Its competing phases and elements may have used any of our builds. Put on one zero, their energies agreed within 0.13 meV per atom in nine of ten, but about one magnetic run in fifty ended in another state."}, "notes": ["A learned potential took the relaxation's first steps, and DFT finished it. No distortion of lower symmetry was looked for, except any that an order of spins or orbitals brings, so the crystal may be unstable against one.", "The hull is built from a list of measured and predicted phases of these elements, in the same method. Most of those were relaxed by a learned potential and then loosely by DFT, which in a few left the potential's cell as it was.", "The energies of the metals with a U, and of O₂, F₂ and Cl₂, each have a shift that is fitted to measured formation enthalpies.", "The formation energy is relative to Cu's fitted energy, hcp Zn, Mn's fitted energy and O₂'s fitted energy.", "The relaxed crystal is itself among the listed phases, one from the Materials Project.", "In our tests on ten oxides and oxychlorides of divalent Cu, the gap in r²SCAN with a U missed measured ones by 0.4 eV on average, and was from 1.0 too narrow to 0.4 too wide.", "r²SCAN+U can choose the wrong magnetic order, or give one to a crystal that really has none.", "Where Cu is beyond divalent, the gap and the moments can be false: r²SCAN with a U gave both to LaCuO₃, whose films are paramagnetic metals (Wang et al., arXiv:2504.07369, 2025)."], "caution": "Some of these results are doubtful; see the notes after them.", "values": {"formation_energy_eV_per_atom": -1.447, "energy_above_hull_meV_per_atom": 83, "band_gap_eV": 0.54, "gap_is_direct": false, "least_direct_gap_eV": 0.87, "density_g_per_cm3": 6.03, "volume_Å3_per_atom": 9.19, "magnetic_order": "ferrimagnetic", "kind_of_order_is_decided_in_this_method": true, "net_moment_μB_per_formula_unit": 9.0, "dimensions_of_bonding": 3, "is_polar": false, "nearest_neighbours_Å": {"Mn–O": 1.89, "Cu–O": 1.93, "Zn–O": 2.5}, "neighbours": {"Cu": "8 O (4 at 1.93 and 4 at 2.70 Å) [CuO₄ square, angles 84 to 96°; 4 more O at 3.14 Å]", "Zn": "12 O at 2.50 Å [ZnO₁₂ icosahedron]", "Mn": "6 O at 1.89 Å [MnO₆ octahedron]", "O": "2 Mn at 1.89 Å, 2 Cu at 1.93 and 2.70 Å and 1 Zn at 2.50 Å"}, "shortest_distances_of_other_pairs_Å": {"Cu–Mn": 3.1, "Zn–Mn": 3.1, "Cu–Cu": 3.58, "Cu–Zn": 3.58, "Mn–Mn": 3.58}, "lowest_mixture_of_other_formulas": [{"formula": "MnO2", "space_group": "P4_2/mnm", "share_of_atoms": 0.375, "formation_energy_eV_per_atom": -1.836, "structure_is_from": "the Materials Project"}, {"formula": "Zn2Mn3O8", "space_group": "Pmn2_1", "share_of_atoms": 0.325, "formation_energy_eV_per_atom": -1.84, "structure_is_by_analogy": true}, {"formula": "CuO", "space_group": "C2/c", "share_of_atoms": 0.3, "formation_energy_eV_per_atom": -0.813, "structure_is_from": "the Materials Project"}], "energy_above_that_mixture_meV_per_atom": 83}, "structure": {"cell": {"a": 7.165}, "sites": [["Cu", "6b", 0, 0.5, 0.5], ["Zn", "2a", 0, 0, 0], ["Mn", "8c", 0.25, 0.25, 0.25], ["O", "24g", 0, 0.1805, 0.2992]], "relaxed_in": "r²SCAN+U (U = 3 eV on Cu and 1.7 eV on Mn)", "before_relaxation": {"source": "a calculated one from the Alexandria database", "space_group": "Im-3", "cell": {"a": 7.363}, "sites": [["Cu", "6b", 0, 0.5, 0.5], ["Zn", "2a", 0, 0, 0], ["Mn", "8c", 0.25, 0.25, 0.25], ["O", "24g", 0, 0.1704, 0.3085]]}}, "notes_on_the_results": {"notes": ["Through its 8 O, Cu shares edges with 4 Cu, 2 Zn and 8 Mn, and corners with 4 Zn. Through its 12 O, Zn shares faces with 8 Mn, edges with 6 Cu, and corners with 12 Cu. Through its 6 O, Mn shares faces with 2 Zn, edges with 6 Cu, and corners with 6 Mn (Mn–O–Mn 142°).", "No other structure of this formula was found to lie lower.", "Occupations of the d shells' natural orbitals, out of 1 for each spin, with U = 3 eV on Cu and 1.7 eV on Mn: Cu, majority 1.00 × 2, 0.99, 0.98 × 2 and minority 0.99 × 3, 0.98, 0.38; Mn, majority 0.99 × 3, 0.47 × 2 and minority 0.31 × 2, 0.15, 0.14 × 2.", "The electrons with a U may settle in several states, and this is the lowest that a search found in this cell.", "The band gap runs from the top of the valence bands at H in the minority spin to the bottom of the conduction bands at Γ in the other. The least direct gap within one spin lies at Γ."]}, "run_times": {"relaxation_and_ground_state": ["The learned potential PET-OMat, first guess at the structure, which DFT may not use (20 atoms): 9 s on 4 vCPUs (AMD EPYC).", "r²SCAN+U single point, 15 runs (20 atoms): from 9 s (4×4×4 k-mesh, spin-polarised) to 40 s (6×6×6 k-mesh, spin-polarised) on 4 vCPUs, summing to 4.6 min.", "r²SCAN+U single point, 8 runs (spin-polarised, light settings): from 12 s (20 atoms, 5×5×5 k-mesh) to 73 s (40 atoms, 108 k-points) on 16 vCPUs (Intel Xeon), summing to 3.7 min.", "r²SCAN+U search for the lowest filling of the orbitals, 2 runs (20 atoms, 3×3×3 k-mesh, spin-polarised, light settings): 15 to 28 s each on 4 vCPUs (Intel Xeon).", "r²SCAN+U relaxation, 4 runs (20 atoms, spin-polarised): from 13 s (5×5×5 k-mesh, 6 steps) to 22 s (6×6×6 k-mesh, 8 steps) on 16 vCPUs (Intel Xeon), summing to 65 s.", "r²SCAN+U single point with band energies, 2 runs (20 atoms, 6×6×6 k-mesh, spin-polarised): 11 s (bands at 14 k-points) and 26 s (bands at 59 k-points) on 16 vCPUs (Intel Xeon).", "Together these used 1.8 vCPU-hours."]}}